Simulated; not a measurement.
{"formula": "Cs2NaMnF6", "space_group": "C2/m", "property": "surface energy and band edges", "of": {"face": "(1 0 0)", "termination": "Cs, with F at 0.24 Å and Cs at 0.90 Å beneath it as cut"}, "method": {"name": "r²SCAN+U (U = 1.7 eV on Mn) on a slab, with HSE06 for the band edges that are marked so", "program": "dft", "known_error": "Magnets with a gap are untested, and on ten faces of other crystals ionisation energies were on average 0.8 eV too low in r²SCAN and 0.4 eV off in HSE06, and up to 1.7 and 1.1 too low. No slab in those tests had a U."}, "notes": ["The slab was started in the crystal's magnetic order, and no other was tried at the face.", "The band edges are the crystal's own, and leave out the face's states in the gap.", "The moments are sizes, for each element's outermost atoms, however deep those lie. Each is within a sphere whose radius is about 0.4 of its atom's shortest bond, so a change in that bond at the face changes the value by that alone.", "The cut breaks 24.1 Cs–F (3.12 to 3.23 Å) and 3.0 Na–F (2.23 Å) bonds per nm², for the two new faces together.", "In the slab's middle, the orbitals that have a U started from the crystal's own filling. Near its faces they went on from a thinner slab's, which had started from that too. The free atoms were slightly shaken. The outer ions' other fillings weren't searched, and one may lie lower.", "The slab is bare and stoichiometric. A learned potential (PET-OMat) chose its cut and starting positions, from which r²SCAN+U relaxed it, with its middle held. A reconstruction may have been missed.", "The remaining notes are on the crystal's structure and ground state.", "In our tests on five chlorides and bromides, the gap in r²SCAN with a U was up to 1.5 eV too narrow. We have tested no fluoride, whose gap may be several eV too narrow.", "r²SCAN+U can choose the wrong magnetic order, or give one to a crystal that really has none.", "With a U, an order of the d orbitals can distort a crystal far more than it really does."], "caution": "Some of these results are doubtful; see the notes after them.", "structure": {"cell": {"a": 11.012, "b": 6.161, "c": 10.757, "beta": 109.4}, "sites": [["Cs", "4i", 0.1358, 0, 0.383], ["Cs", "4i", 0.2778, 0, 0.8484], ["Na", "4i", 0.4114, 0, 0.2107], ["Mn", "2a", 0, 0, 0], ["Mn", "2d", 0, 0.5, 0.5], ["F", "4i", 0.1986, 0, 0.112], ["F", "4i", 0.3894, 0, 0.6253], ["F", "8j", 0.032, 0.2166, 0.8921], ["F", "8j", 0.1021, 0.2878, 0.6116]], "relaxed_in": "r²SCAN+U (U = 1.7 eV on Mn)", "starting_structure": "a calculated one from the Materials Project", "slab": {"atoms": 60, "thickness_A": 15.6, "surface_cell": {"a": 6.16, "b": 10.76, "gamma": 90.0}}}, "values": {"surface_energy_J_per_m2": 0.3, "ionisation_energy_eV": 4.65, "electron_affinity_eV": 3.02, "ionisation_energy_hse06_eV": 5.75, "electron_affinity_hse06_eV": 2.27, "gap_at_face_eV": 1.5, "empty_surface_states_below_conduction_bottom_eV": 0.14, "tensile_surface_stress_averaged_over_directions_N_per_m": 0.3, "outer_atoms_move_out_from_slab_middle_A": {"Cs": -0.19}, "moment_within_spheres_of_topmost_atoms_μB": {"Mn": 3.3}, "their_moment_within_spheres_in_the_crystal_μB": {"Mn": 3.3}}, "ground_state": {"method": "r²SCAN+U", "program": "dft", "energy_above_hull_meV_per_atom": 0, "magnetic_order": "ferromagnetic", "kind_of_order_is_decided_in_this_method": false}, "notes_on_the_results": {"notes": ["In HSE06 the crystal and the slab may have their open shells in different states, so its band edges are less sure.", "The remaining notes are on the crystal's structure and ground state.", "The crystal's relaxation began in space group R-3m with 20 atoms in the primitive cell, and didn't keep that symmetry.", "The magnetic order is undecided, since the lowest states are too close to rank with confidence."]}, "run_times": {"this_property": ["The learned potential PET-OMat, first guess at the structure, which DFT may not use (20 atoms): 10 s on 4 vCPUs (AMD EPYC).", "The learned potential PET-OMat, screening and relaxations of candidate slabs, 4 runs: from 90 s (at most 96 atoms, 1 face) to 10 min (at most 200 atoms, 3 faces) on 16 vCPUs (AMD EPYC), summing to 24 min.", "r²SCAN+U relaxation in a fixed cell, 9 runs (spin-polarised): from 30 s (20 atoms, 40 k-points, 5 steps) to 5.1 min (120 atoms, 6 k-points, cell with vacuum, 6 steps) on 16 vCPUs (AMD EPYC), summing to 18 min.", "r²SCAN+U single point, 17 runs (spin-polarised): from 13 s (20 atoms, 40 k-points) to 28 min (60 atoms, 81 k-points, cell with vacuum) on 16 vCPUs (AMD EPYC), summing to 52 min.", "r²SCAN+U single point with band energies, 3 runs (8 k-points, bands at 17 k-points, spin-polarised, cell with vacuum): from 2.8 min (60 atoms) to 9.1 min (120 atoms) on 16 vCPUs (AMD EPYC), summing to 15 min.", "r²SCAN+U single point with band energies (20 atoms, 24 k-points, bands at 1 k-point, spin-polarised): 24 s on 4 vCPUs (AMD EPYC).", "HSE06 single point with band energies (20 atoms, 24 k-points, bands at 2 k-points, spin-polarised): 42 s on 16 vCPUs (AMD EPYC).", "HSE06 single point, unfinished (60 atoms, 4 k-points, spin-polarised, cell with vacuum): 10 h on 16 vCPUs (AMD EPYC).", "HSE06 single point (40 atoms, 4 k-points, spin-polarised, cell with vacuum): 21 min on 16 vCPUs (AMD EPYC).", "HSE06 single point (80 atoms, 4 k-points, spin-polarised, cell with vacuum): 2.1 h on 32 vCPUs (AMD EPYC).", "Together these used 264 vCPU-hours.", "These runs were for 4 cuts of its faces together."]}}